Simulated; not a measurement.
{"formula": "TlMgAsO4·6H2O", "space_group": "Pmn2_1", "property": "refractive index and optical absorption", "method": {"name": "r²SCAN with spin–orbit coupling, by independent particles, with the shift that would give HSE06's gap without the coupling, and without excitons, local fields or phonons", "program": "dft", "known_error": "In our tests it missed 15 measured gaps of compounds of Tl, Pb or Bi by 0.4 eV on average, mostly too low, and eight refractive indices were 4% too high."}, "notes": ["Each transition is smeared by 0.1 eV, which limits how well an onset is placed.", "Local fields would lower the index and the absorption most for light polarised perpendicular to its layers. In our tests on four layered semiconductors, that index less the one within the layers was 0.2 to 0.6 too high, so a large birefringence may be half the real one, and a small one many times too small or of the wrong sign.", "The remaining notes are on the crystal's structure and ground state.", "The gap in r²SCAN+rVV10 is typically 20 to 30% too narrow, by our tests.", "With spin–orbit coupling a gap in r²SCAN+rVV10 is usually too narrow, so it needn't be nearer the real one than the gap without."], "values": {"refractive_index_at_long_wavelengths": 1.63, "electronic_permittivity": 2.65, "refractive_index_at_589_nm": 1.65, "birefringence_at_long_wavelengths": 0.008, "birefringence_at_589_nm": 0.009, "abbe_number": 43, "onset_of_direct_absorption_at_1_per_μm_eV": 5.82, "onset_above_band_gap_eV": 0.1, "onset_of_direct_absorption_at_10_per_μm_eV": 5.87, "direct_absorption_at_589_nm_per_μm": 0, "efficiency_of_an_ideal_solar_cell_0.5_μm_thick_by_direct_absorption_percent": 0.0}, "structure": {"cell": {"a": 6.921, "b": 6.157, "c": 11.236}, "sites": [["Tl", "2a", 0, 0.1324, -0.0014], ["Mg", "2a", 0, 0.1169, 0.6564], ["H", "2a", 0, 0.6674, 0.6252], ["H", "2a", 0, 0.7771, 0.4967], ["H", "4b", 0.1148, 0.4952, 0.7736], ["H", "4b", 0.1774, 0.6901, 0.0835], ["H", "4b", 0.1799, 0.8934, 0.3052], ["H", "4b", 0.204, 0.2812, 0.465], ["H", "4b", 0.2417, 0.8669, 0.7891], ["As", "2a", 0, 0.5115, 0.2854], ["O", "2a", 0, 0.4312, 0.7324], ["O", "2a", 0, 0.5431, 0.1366], ["O", "2a", 0, 0.7589, 0.3524], ["O", "2a", 0, 0.8068, 0.5839], ["O", "4b", 0.2013, 0.3791, 0.33], ["O", "4b", 0.2042, 0.0216, 0.7792], ["O", "4b", 0.2234, 0.2149, 0.5449]], "relaxed_in": "r²SCAN+rVV10", "starting_structure": "a calculated one from the Materials Project"}, "ground_state": {"method": "r²SCAN+rVV10", "program": "dft", "energy_above_hull_meV_per_atom": 0, "magnetic_order": "none"}, "notes_on_the_results": {"notes": ["Every transition is moved up by 0.98 eV, which without the coupling would make the least direct gap 6.06 eV, as in HSE06. The coupling narrows r²SCAN's least direct gap by 0.24 eV, to 4.84 eV, which the shift makes 5.82 eV. It narrows r²SCAN's band gap by 0.31 eV, and the same change turns the 6.04 eV in HSE06 into 5.73 eV.", "All polarisations reach 1 per μm together, at 5.82 eV.", "Up to 13 eV, the mean ε₂, smoothed, has peaks of 1.6 at 6.0 eV, 2.3 at 7.1 eV, 2.0 at 10.5 eV and 1.8 at 11.3 eV.", "Without the coupling, by the same functional and shift, absorption would reach 1 per μm at 6.11 eV, which is 0.07 eV above its band gap of 6.04 eV; the spread between polarisations would be 0.08 eV; the index at 589 nm would be 1.64; the Abbe number would be 45.7; a film's efficiency would be 0.0%."]}, "run_times": {"this_property": ["r²SCAN single point (50 atoms, 24 k-points): 31 s on 4 vCPUs (AMD EPYC).", "r²SCAN single point (50 atoms, 90 k-points): 17 s on 16 vCPUs (AMD EPYC).", "r²SCAN single point with band energies, 2 runs (50 atoms, 24 k-points): 17 s (bands at 22 k-points) and 40 s (bands at 58 k-points) on 16 vCPUs (AMD EPYC).", "HSE06 single point with band energies (50 atoms, 18 k-points, bands at 7 k-points): 74 s on 16 vCPUs (AMD EPYC).", "r²SCAN+SOC single point with band energies (50 atoms, 24 k-points, with a search for the band edges over many further k-points): 40 s on 16 vCPUs (AMD EPYC).", "r²SCAN+SOC single point with independent-particle optics (50 atoms, 32 k-points, 864-point k-mesh for the optics, 236 empty bands): 68 min on 32 vCPUs (AMD EPYC).", "r²SCAN single point with independent-particle optics, 2 runs (50 atoms, 118 empty bands): 3.9 min (36 k-points) and 8.7 min (32 k-points, 864-point k-mesh for the optics) on 16 vCPUs (AMD EPYC).", "Together these used 40 vCPU-hours."]}}